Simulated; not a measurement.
{"property": "core-level binding energies and their shifts (XPS)", "surface": "hydroxylated α-Al₂O₃(0001), with 15.3 bridging OH per nm²", "species": "What this step leaves on the surface.", "step": "Later ligand exchange, on hydroxylated α-Al₂O₃(0001), with 15.3 bridging OH per nm²: first AlMe₂Cl monomer binds at O–H and loses Me as CH₄; and in this step the grafted group loses Me as CH₄ to another O–H", "equation": "O–H* + O–AlMeCl* → (O)₂AlCl* + CH₄", "notation": "A star marks what is bound to the surface. The atoms before a grafted atom count the surface's hydrogens that its ligands have taken, and it may be bonded to more. Me is methyl.", "molecules": ["AlMe₂Cl, chlorodimethylaluminium (DMAC)", "CH₄, methane"], "structure_from": "r²SCAN+rVV10 in our DFT code relaxed it, after a search with a learned potential. In that functional the step's energy is -1.30 eV, where a negative one is downhill. That doesn't show that the step occurs, and the product may have lower forms.", "series": ["Core levels after a step on several surfaces: first AlMe₂Cl monomer binds at X–H and loses Me as CH₄; and in this step the grafted group loses Me as CH₄ to another X–H, changing the surface", "Core levels after a step on hydroxylated α-Al₂O₃(0001), with 15.3 bridging OH per nm²: first a precursor of Al binds at O–H and loses Me as CH₄; and in this step the grafted group loses Me as CH₄ to another O–H, changing the rest of the precursor", "Core levels after a step on hydroxylated α-Al₂O₃(0001), with 15.3 bridging OH per nm²: AlMe₂Cl monomer loses one Me after another, the first as it arrives from the gas, changing the number of ligands already lost"], "slab": "The slab was cut from the bulk crystal, with 4 Al–O₃–Al layers, of which the lowest is held. Each outer Al was replaced by three H. Its back is bare and relaxed. Here its cell has 50 Al, 84 O, 19 H and Cl in all, on 1.37 nm², which makes 0.73 of the added species per nm².", "definition": "A binding energy is the energy that takes one electron out of that atom's core shell, with the other electrons relaxed and the nuclei held, as in the main line of an X-ray photoelectron spectrum (XPS). It counts from the clean face's vacuum level, with the substrate's own lines held where they are on the clean face, as spectra are aligned in practice. A measured spectrum counts from the sample's Fermi level, and so lies several eV lower, so it's the distances between the lines here, the substrate's included, that compare with one. A shift is this line less the other, so that a positive one is a higher binding energy. Its initial-state part is the change in the depth of the shell's Kohn–Sham level without a hole, and its final-state part is the rest, which is negative where the hole is better screened. Satellites, multiplets and vibrations are left out.", "method": "Plane-wave PAW DFT in VASP 6.6.1, in r²SCAN, HSE06 and PBEsol, all on that one structure, with a cutoff of 450 eV, real-space projectors, Gaussian smearing of 0.05 eV, the Γ point, and the Coulomb kernel cut off across the vacuum. The PAW files are Al_GW, O, H and Cl_GW. Each energy is the difference of two self-consistent total energies, with and without the hole (ΔSCF). The hole is spherical and has no spin, and the rest of the core is frozen. The runs have no spin. The electron leaves the slab. Our own classical correction turns the thin slab, with a hole in every cell, into a thick solid with one hole. It treats the hole as a charge in a layered dielectric (after Komsa and Pasquarello, Phys. Rev. Lett. 110, 095505, 2013), whose permittivity is the slab's own answer to a field in r²SCAN. With a hole the bands' fillings are held, with few or no empty bands, so VASP's warnings of too few bands and of their order are expected. The energy is minimised until a step gains under 3 meV, or for at most 16 steps (twice, if those still gain over 30), in PBEsol from the ground state's orbitals, and then in each other functional from the last one's. That aims at the state which grows out of the ground state, though where the hole pulls an empty level down, electrons can drift into it. Charges are Bader's, from critic2, and count the hole's own. They're only a rough guide to a shift, since a hole makes its atom's basin swell, and the border between two atoms of one element moves easily. So a species' gain of Bader electrons overstates what the hole draws from the slab, most of all where its atom is bonded to the surface. A bond here is a distance within about 0.4 Å of the sum of two covalent radii. For H that is 0.3 Å, so a line's fragment may be named without an H that bridges to the surface.", "scale": "The calculation gives only differences, so each functional is made to match one measured line of each element, which no shift depends on: Al 2p3/2 at 72.7 eV from the Fermi level in aluminium (as given by Preobrajenski et al., 2021), with HSE06 made to match r²SCAN on AlCl3 gas instead; Cl 2p3/2 at 207.39 eV in HCl gas (as given by Beach, 1985); O 1s at 539.9 eV in H2O gas (as given by Ozaki et al., 2016). ", "known_errors": "Our lab check was on OH, water and small molecules on oxides, half of them on TiO₂. r²SCAN missed 14 measured shifts between two lines of one element in one sample by 0.30 eV on average, or 11% of their mean size (HSE06 by 0.31 eV and PBEsol by 0.29 eV), and by 1.1 at most, and had the right sign in 14 of the 14 of 0.2 eV or more. It missed 4 distances between lines of unlike elements by 0.34 eV on average, or 0.16% (HSE06 by 0.26 eV and PBEsol by 0.53 eV), and by 0.5 at most. That met our own marks. It had no case like this one, with such a species on this sort of substrate, so these values' errors may be larger. The scale of Al is set in a metallic crystal, and carries over to other materials less well. On such scales r²SCAN's binding energies of gases were off from measurements by -0.1 to +0.1 eV for Sn, -1.2 to -0.3 eV for Ti, -1.1 to -0.3 eV for Cr, +0.3 to +0.4 eV for Fe and +0.2 to +0.9 eV for Co (at most 0.3%), and no other element was tested. A distance between such a line and another element's has that error too, and shifts between like compounds should be surer. On the molecules by which we chose the PAW files, r²SCAN's shifts differed on average from those of all-electron PySCF, whose whole core relaxes, by 0.15 eV for Al (6%; 6 molecules; 0.09 eV in the final-state part alone), 0.09 eV for Cl (3%; 7 molecules; 0.03 eV in the final-state part alone) and 0.03 eV for O (2%; 8 molecules; 0.05 eV in the final-state part alone). In tests on a few insulators and semiconductors, a line moved by 0.03 eV on average and 0.16 at most with the holes twice as far apart, at the same coverage (21 holes, in PBEsol); by 0.03 eV on average and 0.10 at most with a thicker slab (9 holes, in PBEsol); by 0.01 eV on average and 0.08 at most with a finer k-mesh (15 holes, in PBEsol); by 0.03 eV on average and 0.13 at most with a cutoff of 600 eV and exact projectors (9 holes, in r²SCAN). Between our thin slabs of one compound, the distance of the substrate's own lines from each other varies by up to about 0.4 eV (0.7 in SrTiO₃). No shift of a surface species from a free molecule was checked against measurements, and such a one also has the error of the face's vacuum level. The lines are for this coverage, and include the field of the species in the other cells. In three PBEsol tests outside metals, a quarter of the coverage moved a line by 0.14 to 0.37 eV, or 14 to 27% of the species' change to the vacuum level. A line also depends on its structure: bonds 0.02 Å shorter moved one molecule's Hf 4f by 0.22 eV.", "substrate": {"about": "Its own lines are of a hole on one atom near the clean slab's middle, which is only 4 Å under its outermost atoms, moved by their initial-state shifts to the mean of that element's atoms there.", "binding_energy_eV": {"Al 2p3/2": {"r²SCAN": 77.52, "HSE06": 77.42, "PBEsol": 77.28}, "O 1s": {"r²SCAN": 534.24, "HSE06": 534.16, "PBEsol": 534.34}}, "standard_deviation_of_those_atoms'_levels_in_r²SCAN_eV": {"Al": 0.13, "O": 0.04}, "electronic_permittivity_in_the_slab's_middle_in_r²SCAN": 3.2, "change_of_the_vacuum_level_from_the_clean_face's_in_r²SCAN_eV": 0.79}, "lines": [{"line": "Al 2p3/2", "atom": "Al1", "which_is": "Al in AlCl, bonded to Cl, and to 3 O of the surface", "atoms_like_it_with_itself": 1, "bond_lengths_ang": {"Cl": [2.15], "surface O": [1.71, 1.73, 1.84]}, "height_over_the_clean_face's_outermost_heavy_atom_ang": 0.6, "binding_energy_eV": {"r²SCAN": 78.04, "HSE06": 77.98, "PBEsol": 77.86}, "shifts": [{"from": "the substrate's own line", "eV": {"r²SCAN": 0.52, "HSE06": 0.56, "PBEsol": 0.58}, "initial-state_part_in_r²SCAN_eV": 0.17, "final-state_part_in_r²SCAN_eV": 0.35}, {"from": "free AlMe2Cl's Al bonded to 2 C and Cl", "eV": {"r²SCAN": -2.41, "HSE06": -2.46, "PBEsol": -2.51}, "initial-state_part_in_r²SCAN_eV": -1.54, "final-state_part_in_r²SCAN_eV": -0.87}], "in_r²SCAN": {"bader_charge_without_and_with_the_hole_e": [2.46, 2.88], "species'_gain_of_bader_electrons_with_the_hole": 0.39, "correction_for_the_hole's_images_already_included_eV": 2.29}}, {"line": "Cl 2p3/2", "atom": "Cl2", "which_is": "Cl in AlCl, bonded to Al", "atoms_like_it_with_itself": 1, "bond_lengths_ang": {"Al": [2.15]}, "height_over_the_clean_face's_outermost_heavy_atom_ang": 2.7, "binding_energy_eV": {"r²SCAN": 203.22, "HSE06": 203.2, "PBEsol": 203.23}, "shifts": [{"from": "free AlMe2Cl's Cl bonded to Al", "eV": {"r²SCAN": -2.13, "HSE06": -2.13, "PBEsol": -2.14}, "initial-state_part_in_r²SCAN_eV": -1.35, "final-state_part_in_r²SCAN_eV": -0.78}], "in_r²SCAN": {"bader_charge_without_and_with_the_hole_e": [-0.84, 0.03], "species'_gain_of_bader_electrons_with_the_hole": 0.13, "correction_for_the_hole's_images_already_included_eV": 2.53}}, {"line": "O 1s", "atom": "O3", "which_is": "surface O bonded to H and 2 Al, and to Al of the species", "atoms_like_it_with_itself": 1, "bond_lengths_ang": {"H": [0.97], "Al": [1.9, 2.13], "species Al": [1.84]}, "height_over_the_clean_face's_outermost_heavy_atom_ang": 0.1, "binding_energy_eV": {"r²SCAN": 537.29, "HSE06": 537.22, "PBEsol": 537.22}, "shifts": [{"from": "the substrate's own line", "eV": {"r²SCAN": 3.05, "HSE06": 3.07, "PBEsol": 2.88}, "initial-state_part_in_r²SCAN_eV": 2.26, "final-state_part_in_r²SCAN_eV": 0.79}], "in_r²SCAN": {"bader_charge_without_and_with_the_hole_e": [-1.52, null], "correction_for_the_hole's_images_already_included_eV": 2.2}}, {"line": "O 1s", "atom": "O4", "which_is": "surface O bonded to 2 Al, and to Al of the species", "atoms_like_it_with_itself": 2, "bond_lengths_ang": {"Al": [1.8, 1.89], "species Al": [1.71]}, "height_over_the_clean_face's_outermost_heavy_atom_ang": 0.0, "binding_energy_eV": {"r²SCAN": 534.23, "HSE06": 534.15, "PBEsol": 534.32}, "shifts": [{"from": "the substrate's own line", "eV": {"r²SCAN": -0.01, "HSE06": -0.01, "PBEsol": -0.02}, "initial-state_part_in_r²SCAN_eV": -0.46, "final-state_part_in_r²SCAN_eV": 0.45}], "in_r²SCAN": {"bader_charge_without_and_with_the_hole_e": [-1.65, -0.92], "range_of_the_like_atoms'_initial-state_shifts_from_this_one_eV": [0.0, 0.1], "correction_for_the_hole's_images_already_included_eV": 2.18}}], "agreement_of_the_functionals": {"shifts_whose_sign_they_agree_on": 4, "shifts_whose_sign_they_disagree_on": 0, "other_shifts_within_0.1_eV_of_zero_in_one_or_more": 1, "their_mean_span": "0.07 eV, or 4% of the shifts' mean size"}, "clean_face's_top_atoms'_binding_energies_in_r²SCAN_eV": ["O bonded to H and 2 Al, 0.0 Å deep: 535.89", "Al bonded to 6 O, 0.9 Å deep: 77.47", "Al bonded to 6 O, 1.2 Å deep: 77.80", "O bonded to 4 Al, 2.2 Å deep: 534.48"], "structure": {"about": "In Å, with z along the outward normal. The atoms with lines are numbered, and the rest of the species and the slab's nearest atoms follow.", "cell_ang": [[12.576, 0.0, 0.0], [-6.288, 10.891, 0.0], [0.0, 0.0, 20.0]], "atoms": ["Al1 0.00 0.00 0.00", "Cl2 0.14 -0.18 2.13", "O3 1.66 -0.58 -0.54", "O4 -0.17 1.58 -0.65", "H 2.16 -0.99 0.18", "O -1.18 -1.08 -0.65", "Al -1.69 2.04 -1.50", "Al 0.98 2.53 -1.81", "Al 2.83 0.52 -1.56", "Al 1.91 -2.17 -1.93", "H 0.94 3.68 0.23", "O -0.58 2.98 -2.78", "O 0.73 4.02 -0.64", "O 3.26 -2.63 -0.64", "O 2.39 2.00 -0.63", "O 0.75 -3.05 -0.70", "H 1.00 -3.03 0.22", "O 3.07 -0.97 -2.76", "O -1.43 0.57 -2.80", "O 1.41 0.92 -2.76", "O 4.31 0.00 -0.67", "O -2.86 0.92 -0.66", "O -2.12 3.57 -0.62", "H 4.03 -2.04 -0.63", "H -2.69 0.76 0.27", "O 0.34 -1.68 -2.78", "H -1.36 4.16 -0.58", "H 4.46 0.29 0.23"]}, "run_times": ["the ground state of a slab in VASP, in PBEsol and then r²SCAN and then HSE06, with its answer to a field (154 atoms): 2,111 s on 16 vCPUs (AMD EPYC).", "a core hole of a slab in VASP, in PBEsol and then r²SCAN and then HSE06, 4 runs (154 atoms): 653 to 1,122 s each on 16 vCPUs (AMD EPYC, Intel Xeon)."]}